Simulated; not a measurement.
{"material": "amorphous Al₅₄B₄₆ oxide", "family": "silicate glasses and oxynitrides", "design": {"base": "Al", "second": "B", "second_percent": 46, "third": null, "third_percent": 0, "fourth": null, "fourth_percent": 0, "nitrogen": 0}, "nominal_atomic_percent": {"Al": 21.6, "B": 18.4, "O": 60.0}, "method": "One cell of this glass, which learned potentials quenched from the melt and DFT then relaxed. One cell's values scatter about the glass's. Springs kept the hot anions from pairing. So fast a quench leaves more disorder than a real glass has, and the composition may really crystallise or unmix. VASP then calculated the cells in r²SCAN+rVV10 at one k-point, without spin. A cell counts as relaxed if no force is over 0.15 eV/Å. A learned potential proposes how the ions follow a strain or a field, and directions in which it slides are pinned. That can leave one cell's modulus a fifth too high. The moduli are Voigt's averages, an upper bound. Neighbours are counted within 1.32 times the cation's usual distance to its three nearest anions, and their means are over the cations. The mean bond length averages each kind of bond's median. The formation energy is from the elements' crystals and molecules, whose runs had their own cutoff and k-meshes, with no correction. The electrons' responses are plain r²SCAN's. The spectrum is of independent electrons on a finer mesh, with the empty bands raised by HSE06's shift. Tauc's line is fitted where α is 30,000 to 200,000 per cm, and no gap is given where it ends well below the cells' lowest transitions. The index is at 633 nm, from ε∞ in a finite field, with that spectrum's dispersion.", "check_against_measurements": {"summary": "Against measurements on dense films and bulk glasses of oxides and oxynitrides, this method's mean error, and its root-mean-square error in a change, were: density 1% low and 5% (45 cases); Young's modulus 18% low and 21% (29 cases); index 1% high and 3% (34 cases); dielectric constant κ 3% low and 37% (76 cases); Tauc gap 13% low and 23% (31 cases, and 1 with no value). Over amorphous materials of all sorts, they were 1% high and 2% for 50 bond lengths, and 1% high and 13% for 53 coordination numbers. No formation energy or thermal conductivity was compared.", "properties": {"density": {"bar": "met", "least_change_taken_as_resolved": "12%"}, "Young's modulus": {"bar": "missed, with an error in a change of 21% (23% among films), against a bar of 11% and 64% for predicting no change", "least_change_taken_as_resolved": "26%"}, "refractive index": {"bar": "missed, with an error in a change of 4.1% among films, against a bar of 3.5% and 19% for predicting no change", "least_change_taken_as_resolved": "7%"}, "dielectric constant κ": {"bar": "missed, with an error in a change of 37% (45% among films), against a bar of 15% and 90% for predicting no change", "least_change_taken_as_resolved": "57%"}, "Tauc gap": {"bar": "missed, with an error in a change of 23%, against a bar of 9% and 39% for predicting no change", "least_change_taken_as_resolved": "26%"}, "mean bond length": {"bar": "missed, with an error in a change of 2.7% among films, against a bar of 2% and 22% for predicting no change", "least_change_taken_as_resolved": "4%"}, "mean coordination number": {"bar": "missed, with an error in a change of 13% (15% among films), against a bar of 10% and 69% for predicting no change", "least_change_taken_as_resolved": "17%"}}}, "atoms_in_the_cell": {"Al": 22, "B": 18, "O": 60}, "density_g_per_cm3": 2.403, "youngs_modulus_gpa": 85.91, "mean_coordination": 3.85, "mean_bond_length_angstrom": 1.637, "formation_energy_ev_per_atom": -2.871, "static_dielectric_constant": 5.497, "refractive_index": 1.549, "tauc_gap_ev": 6.51, "bulk_modulus_gpa": 68.934, "shear_modulus_gpa": 33.239, "electronic_dielectric_constant": 2.371, "hse06_gap_between_levels_at_gamma_ev": 5.733, "failures": [], "structure_from_the_learned_potential": {"cubic_cell_side_angstrom": 10.627, "positions_angstrom": {"Al": [[6.317, 6.419, 3.951], [10.221, 3.031, 5.082], [2.885, 0.223, 2.702], [0.527, 0.806, 7.157], [3.516, 7.625, 3.607], [3.2, 8.81, 0.92], [5.183, 5.167, 7.261], [6.616, 9.078, 3.916], [7.274, 0.417, 1.306], [4.899, 3.898, 5.087], [6.276, 2.231, 7.502], [7.338, 3.076, 3.398], [2.298, 5.503, 5.305], [6.344, 8.243, 1.051], [4.006, 2.937, 9.443], [9.118, 3.263, 8.114], [8.944, 5.498, 10.28], [8.466, 8.12, 5.7], [0.669, 3.048, 9.352], [2.001, 1.299, 0.4], [2.662, 5.304, 8.219], [5.068, 2.4, 2.006]], "B": [[8.781, 8.031, 10.063], [7.405, 6.873, 8.103], [6.992, 0.165, 5.593], [1.931, 6.625, 10.492], [2.778, 1.001, 5.569], [0.589, 4.487, 6.751], [5.496, 1.272, 10.04], [10.191, 0.755, 0.84], [7.141, 5.472, 1.833], [0.516, 0.805, 4.315], [10.299, 7.265, 1.64], [5.022, 1.235, 4.308], [10.437, 8.827, 8.422], [3.835, 4.895, 2.863], [0.147, 7.102, 6.743], [10.558, 9.688, 2.54], [0.953, 5.206, 1.657], [1.229, 2.711, 2.631]], "O": [[2.345, 7.084, 4.69], [10.138, 8.425, 2.336], [0.414, 10.459, 1.463], [9.668, 6.993, 0.43], [5.759, 5.421, 5.318], [5.095, 1.639, 8.743], [2.228, 1.072, 6.774], [2.353, 2.477, 9.769], [9.841, 4.035, 6.682], [4.759, 8.348, 0.49], [4.153, 4.511, 8.843], [3.448, 4.439, 4.183], [5.224, 7.942, 4.03], [10.535, 10.283, 3.753], [6.822, 2.018, 2.049], [8.91, 0.755, 1.033], [8.361, 6.763, 9.173], [2.04, 0.565, 4.402], [7.477, 3.092, 8.33], [1.06, 4.0, 2.302], [10.101, 7.618, 5.72], [0.11, 7.546, 8.019], [7.694, 8.519, 0.057], [10.541, 1.254, 5.552], [10.391, 1.994, 8.214], [2.403, 6.624, 9.252], [0.297, 1.702, 0.129], [0.308, 9.875, 7.757], [6.379, 0.408, 10.432], [1.158, 3.974, 5.483], [7.647, 7.795, 7.169], [5.71, 2.609, 4.172], [6.949, 4.79, 3.042], [4.45, 1.016, 2.981], [9.819, 4.138, 9.565], [1.854, 7.746, 0.616], [1.338, 4.113, 7.997], [7.802, 4.933, 0.815], [7.822, 9.757, 5.244], [1.501, 5.364, 0.413], [6.591, 6.72, 1.986], [3.029, 9.089, 2.73], [8.667, 3.024, 4.385], [7.639, 7.538, 4.269], [0.22, 6.168, 2.278], [5.991, 0.174, 4.584], [0.911, 5.925, 6.596], [6.769, 9.607, 2.241], [7.032, 0.975, 6.61], [2.985, 10.581, 0.764], [0.397, 2.14, 3.545], [5.255, 3.427, 6.733], [6.377, 6.023, 8.132], [4.757, 2.131, 0.266], [4.077, 1.363, 5.358], [3.486, 5.48, 6.675], [2.195, 1.9, 2.074], [9.644, 8.972, 9.513], [3.777, 6.191, 2.564], [4.366, 3.961, 2.046]]}}, "structure_relaxed_by_dft": {"cubic_cell_side_angstrom": 10.65, "positions_angstrom": {"Al": [[6.317, 6.44, 3.954], [10.242, 3.034, 5.097], [2.892, 0.23, 2.713], [0.532, 0.807, 7.178], [3.519, 7.649, 3.611], [3.202, 8.845, 0.932], [5.191, 5.175, 7.274], [6.632, 9.099, 3.919], [7.292, 0.43, 1.311], [4.899, 3.905, 5.101], [6.293, 2.237, 7.523], [7.349, 3.091, 3.414], [2.304, 5.509, 5.315], [6.358, 8.256, 1.056], [4.02, 2.96, 9.483], [9.144, 3.261, 8.142], [8.965, 5.489, 10.303], [8.482, 8.135, 5.705], [0.679, 3.047, 9.378], [2.012, 1.318, 0.415], [2.664, 5.308, 8.23], [5.081, 2.412, 2.018]], "B": [[8.795, 8.013, 10.08], [7.437, 6.873, 8.109], [7.004, 0.166, 5.603], [1.949, 6.64, 10.519], [2.786, 1.006, 5.581], [0.591, 4.491, 6.773], [5.514, 1.285, 10.07], [10.205, 0.768, 0.819], [7.152, 5.485, 1.835], [0.521, 0.81, 4.324], [10.307, 7.283, 1.644], [5.035, 1.243, 4.316], [10.455, 8.848, 8.447], [3.84, 4.903, 2.874], [0.152, 7.114, 6.752], [10.578, 9.718, 2.532], [0.972, 5.229, 1.679], [1.239, 2.733, 2.656]], "O": [[2.353, 7.086, 4.69], [10.151, 8.455, 2.317], [0.4, 10.496, 1.454], [9.677, 6.99, 0.436], [5.745, 5.441, 5.31], [5.113, 1.665, 8.77], [2.229, 1.068, 6.786], [2.368, 2.496, 9.806], [9.859, 4.038, 6.703], [4.764, 8.379, 0.528], [4.163, 4.525, 8.854], [3.445, 4.438, 4.195], [5.229, 7.978, 4.019], [10.562, 10.313, 3.75], [6.839, 2.025, 2.064], [8.918, 0.768, 0.989], [8.4, 6.74, 9.173], [2.047, 0.576, 4.406], [7.504, 3.074, 8.365], [1.068, 4.028, 2.34], [10.113, 7.614, 5.727], [0.123, 7.575, 8.024], [7.685, 8.48, 0.027], [10.565, 1.254, 5.569], [10.423, 2.0, 8.232], [2.399, 6.622, 9.269], [0.307, 1.726, 0.13], [0.299, 9.91, 7.797], [6.386, 0.411, 10.466], [1.155, 3.982, 5.493], [7.689, 7.81, 7.188], [5.721, 2.622, 4.177], [6.962, 4.801, 3.049], [4.459, 1.023, 2.985], [9.851, 4.14, 9.587], [1.872, 7.767, 0.616], [1.345, 4.11, 8.017], [7.819, 4.942, 0.817], [7.831, 9.772, 5.261], [1.531, 5.377, 0.437], [6.6, 6.734, 1.996], [3.02, 9.116, 2.742], [8.686, 3.027, 4.396], [7.643, 7.554, 4.282], [0.234, 6.2, 2.283], [6.011, 0.181, 4.579], [0.923, 5.933, 6.623], [6.817, 9.624, 2.238], [7.033, 0.976, 6.625], [2.98, 10.611, 0.779], [0.4, 2.154, 3.565], [5.292, 3.44, 6.741], [6.394, 6.033, 8.126], [4.777, 2.154, 0.276], [4.089, 1.37, 5.369], [3.492, 5.478, 6.685], [2.197, 1.916, 2.089], [9.657, 8.967, 9.539], [3.788, 6.205, 2.583], [4.366, 3.967, 2.055]]}}, "run_times": ["melt and quench on the learned potential PET-MAD-S 1.6, 6 runs (100 atoms): 4,538 to 5,126 s each on 4 vCPUs (Intel Xeon).", "r²SCAN+rVV10 relaxation in VASP, 6 runs (100 atoms): 172 to 455 s each on 16 vCPUs (AMD EPYC, Intel Xeon).", "r²SCAN response to a field in VASP, 4 runs (100 atoms): 468 to 3,882 s each on 16 vCPUs (AMD EPYC, Intel Xeon).", "r²SCAN+rVV10 force constants in VASP, 4 runs (100 atoms): 500 to 660 s each on 16 vCPUs (AMD EPYC).", "r²SCAN+rVV10 elastic constants in VASP, 6 runs (100 atoms): 543 to 813 s each on 16 vCPUs (AMD EPYC, Intel Xeon).", "HSE06 levels in VASP, 4 runs (100 atoms): 81 to 133 s each on 16 vCPUs (AMD EPYC, Intel Xeon).", "r²SCAN optical spectrum in VASP, 4 runs (100 atoms): 264 to 329 s each on 16 vCPUs (AMD EPYC, Intel Xeon).", "r²SCAN response to a field in VASP (again, by damped steps, as the Born charges had missed their sum rule) (100 atoms): 1,441 s on 16 vCPUs (AMD EPYC)."]}